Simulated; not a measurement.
{"formula": "KV2(P2O7)2", "space_group": "P-1", "property": "band gap", "method": {"name": "HSE06, without phonons or spin–orbit coupling", "program": "The DFT code, with its own PAW data", "known_error": "In our tests on seven magnetic oxides of Ti or V, HSE06's gap was 0.9 to 2.2 eV wider than the measured one."}, "notes": ["HSE06 can hold up moments and open a false gap in a compound that is really a metal, as many with one d electron or a mixed valence are.", "The remaining notes are on the crystal's structure and ground state.", "r²SCAN+U can choose the wrong magnetic order, or give one to a crystal that really has none."], "caution": "The crystal's structure or ground state is in some doubt; see the notes after the results.", "structure": {"cell": {"a": 6.208, "b": 6.287, "c": 7.846, "alpha": 96.35, "beta": 102.55, "gamma": 105.58}, "sites": [["K", "1a", 0, 0, 0], ["V", "2i", 0.3793, 0.689, 0.2296], ["P", "2i", 0.181, 0.4606, 0.8067], ["P", "2i", 0.4885, 0.2442, 0.3293], ["O", "2i", 0.07, 0.6723, 0.2668], ["O", "2i", 0.2263, 0.6251, 0.9779], ["O", "2i", 0.2524, 0.6113, 0.6644], ["O", "2i", 0.3246, 0.3642, 0.239], ["O", "2i", 0.3276, 0.3005, 0.8265], ["O", "2i", 0.4349, 0.0141, 0.2218], ["O", "2i", 0.4874, 0.2406, 0.5221]], "relaxed_in": "r²SCAN+U (U = 1 eV on V)", "starting_structure": "a guess, made by putting other elements into another crystal's structure, and relaxing or resizing it with learned potentials"}, "values": {"band_gap_eV": 0.39, "gap_type": null, "least_direct_gap_eV": null, "sizes_of_the_largest_moments_within_atomic_spheres_μB": {"V": 1.52}}, "ground_state": {"method": "r²SCAN+U", "program": "dft", "energy_above_hull_meV_per_atom": 0, "band_gap_eV": 0.0, "magnetic_order": "ferromagnetic", "kind_of_order_is_decided_in_this_method": false}, "notes_on_the_results": {"notes": ["By itself the majority spin has a gap of 0.39 eV, and the minority spin one of 4.13.", "The band edges were sought over the whole zone, but the least direct gap wasn't.", "HSE06's state is the lowest that the DFT code found in a search among other orbitals, spin states and valences, in the ground state's cell and magnetic order.", "It lies 0.7 meV per atom below the state that HSE06 reaches without a search, which over the whole zone has no gap, or one under 0.05 eV.", "So the result hangs on a very small difference in energy.", "Atoms of V whose moments are alike in size in r²SCAN+U, at about 1.21 μB, have from 1.03 to 1.52 μB in it.", "Its electrons have less symmetry than the structure, which wasn't relaxed in that state.", "A distortion would probably widen the gap.", "The search can miss a lower state, and doesn't try orders of the charges or orbitals that need a larger cell.", "The gap is from a k-mesh of 60 points, and changes by under 1% on one of 168.", "The remaining notes are on the crystal's structure and ground state.", "The crystal's relaxation began in space group P1 with 21 atoms in the primitive cell, and ended within 0.03 Å of the higher symmetry of space group P-1.", "The magnetic order is undecided, since the lowest states are too close to rank with confidence.", "The crystal comes out as a metal with its U, which suits insulators: a U favours moments, and an order of charges or orbitals that would open a gap can be missed."]}, "run_times": {"this_property": ["HSE06 single point (21 atoms, 60 k-points, spin-polarised): 2.5 min on 16 vCPUs (Intel Xeon).", "HSE06 search for a lower state of the electrons (21 atoms, 60 k-points, spin-polarised): 17 min on 16 vCPUs (Intel Xeon).", "HSE06 single point with a search for the band edges (21 atoms, 60 k-points, spin-polarised): 93 s on 16 vCPUs (Intel Xeon).", "HSE06 single point with a search for the band edges, on a denser k-mesh (21 atoms, 168 k-points, spin-polarised): 4.6 min on 16 vCPUs (Intel Xeon).", "HSE06 single point, repeated for the band edges of the state without a search (21 atoms, 60 k-points, spin-polarised): 2.3 min on 16 vCPUs (Intel Xeon).", "HSE06 single point for the band edges of the state without a search (21 atoms, 60 k-points, spin-polarised): 1.9 min on 16 vCPUs (Intel Xeon).", "Together these used 8.0 vCPU-hours."]}}